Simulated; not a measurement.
{"formula": "Ga27As26N", "space_group": "P1", "property": "self-trapping of a carrier as a small polaron", "of": {"carrier": "electron"}, "method": {"name": "r²SCAN supercell at one k-point, searched from several distortions in PBEsol, with the carrier's self-interaction avoided by taking its energy from an orbital of the distorted, neutral cell and its forces from a run with a twentieth of it", "program": "VASP 6.6.1, with our DFT code for the permittivities", "known_error": "In 34 cases in oxides and halides, of which only three were free holes, it agreed with measurement on whether a carrier traps itself."}, "notes": ["But for a few atoms, the crystal's cell is nearly 27 copies of a smaller one. The smaller cell's bands and phonon branches are folded into this one's zone, so a gap may be direct, or a state or mode lie at Γ, only by that folding.", "Only a few of the crystal's bonds and sites were distorted, so a trap elsewhere isn't ruled out."], "values": {"trapping_energy_eV": 0.0}, "structure": {"cell": {"a": 6.882, "b": 13.181, "c": 14.335, "alpha": 67.9, "beta": 85.42, "gamma": 85.01}, "sites": [["Ga", "1a", 0, 0, 0], ["Ga", "1a", 0.0177, 0.1609, 0.4059], ["Ga", "1a", 0.0405, 0.0774, 0.6989], ["Ga", "1a", 0.1148, 0.2237, 0.1156], ["Ga", "1a", 0.1475, 0.2975, 0.8168], ["Ga", "1a", 0.1812, 0.3713, 0.5194], ["Ga", "1a", 0.2198, 0.4449, 0.2231], ["Ga", "1a", 0.2599, 0.5225, 0.9256], ["Ga", "1a", 0.2938, 0.5942, 0.6295], ["Ga", "1a", 0.3386, 0.6636, 0.334], ["Ga", "1a", 0.3704, 0.7435, 0.0373], ["Ga", "1a", 0.4067, 0.8224, 0.7366], ["Ga", "1a", 0.4372, 0.8952, 0.4421], ["Ga", "1a", 0.482, 0.9686, 0.1477], ["Ga", "1a", 0.5194, 0.041, 0.8449], ["Ga", "1a", 0.573, 0.1292, 0.5289], ["Ga", "1a", 0.605, 0.1901, 0.2831], ["Ga", "1a", 0.6293, 0.2587, 0.9705], ["Ga", "1a", 0.6667, 0.3339, 0.6692], ["Ga", "1a", 0.7044, 0.3786, 0.3759], ["Ga", "1a", 0.7416, 0.4822, 0.0754], ["Ga", "1a", 0.7755, 0.5571, 0.7779], ["Ga", "1a", 0.8087, 0.6281, 0.4793], ["Ga", "1a", 0.8485, 0.6998, 0.1887], ["Ga", "1a", 0.8888, 0.7797, 0.8882], ["Ga", "1a", 0.9213, 0.8525, 0.5898], ["Ga", "1a", 0.9612, 0.9253, 0.2972], ["As", "1a", 0.0252, 0.804, 0.0298], ["As", "1a", 0.0615, 0.8817, 0.7291], ["As", "1a", 0.0897, 0.9627, 0.4333], ["As", "1a", 0.1371, 0.0294, 0.1391], ["As", "1a", 0.1745, 0.1032, 0.8408], ["As", "1a", 0.2103, 0.1797, 0.5378], ["As", "1a", 0.2466, 0.2488, 0.259], ["As", "1a", 0.2868, 0.3262, 0.9562], ["As", "1a", 0.3226, 0.3991, 0.6586], ["As", "1a", 0.368, 0.4664, 0.363], ["As", "1a", 0.3983, 0.5482, 0.066], ["As", "1a", 0.4342, 0.6257, 0.7666], ["As", "1a", 0.4671, 0.6983, 0.4716], ["As", "1a", 0.5096, 0.7718, 0.1768], ["As", "1a", 0.5456, 0.8452, 0.8783], ["As", "1a", 0.5833, 0.927, 0.577], ["As", "1a", 0.6216, 0.9983, 0.2883], ["As", "1a", 0.6572, 0.0671, 0.9875], ["As", "1a", 0.6947, 0.1435, 0.6832], ["As", "1a", 0.7669, 0.2855, 0.1136], ["As", "1a", 0.8032, 0.3612, 0.8104], ["As", "1a", 0.836, 0.4308, 0.5079], ["As", "1a", 0.8742, 0.5021, 0.2193], ["As", "1a", 0.9155, 0.5848, 0.917], ["As", "1a", 0.9494, 0.6567, 0.6188], ["As", "1a", 0.9932, 0.7295, 0.3248], ["N", "1a", 0.7264, 0.2146, 0.3984]], "relaxed_in": "r²SCAN", "starting_structure": "a calculated one from the Open Quantum Materials Database"}, "ground_state": {"method": "r²SCAN", "program": "our DFT code", "energy_above_hull_meV_per_atom": 28, "magnetic_order": "none"}, "notes_on_the_results": {"notes": ["The supercell has 108 atoms, and its images lie 13.8 Å apart. In that cell, at one mean-value k-point, away from Γ, VASP relaxed four starting distortions with PBEsol, in which none bound the electron, and then the likeliest of them with r²SCAN. In r²SCAN, at that k-point, the undistorted cell's lowest empty orbital is 51% on Ga, 40% on As and 9% on N, counting only what lies within spheres about the atoms, which would miss much of it if it is s-like.", "No self-trapped electron was found. From the likeliest starting structure it spread too far to count as localised in both functionals, even when the forces that it exerts on the atoms were artificially increased. So the trapping energy is given as 0. A large polaron, wider than the cell, isn't ruled out.", "A starting distortion around a single atom was calculated for Ga, and for no other element. A lower state may have been missed, since the starting structures covered three of the 27 sites of Ga.", "The remaining notes are on the crystal's structure and ground state.", "At its size, the gap in r²SCAN is typically 20 to 40% too narrow, by our tests, and can be under half the real one."]}, "run_times": {"this_property": ["Our DFT code, r²SCAN single point (54 atoms, 12 k-points): 3.2 min on 4 vCPUs (Intel Xeon Platinum 8375C).", "Our DFT code, r²SCAN DFPT Γ-point phonons, permittivity and Born charges with their ground state (54 atoms, 36 k-points, further k-points of its own for the field's response): 2.4 h on 16 vCPUs (AMD EPYC)."]}}